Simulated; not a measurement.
{"formula": "SrHfBr6", "space_group": "C2/m", "property": "orbital make-up of the electronic states", "method": {"name": "r²SCAN+rVV10, with Löwdin's projections of the states", "program": "our DFT code", "known_error": "In our tests on 61 crystals, our DFT code and VASP agreed within 0.05 eV on a centre and 1 point on a share nine times in ten, but another choice of orbitals often changes a share by 10 to 60% of itself, and typically moves a centre by 0.1 eV, or by 0.3 for an early metal's d and 0.7 for a metal's p."}, "notes": ["Our DFT code projects the states on free atoms' orbitals, made orthogonal by Löwdin's method, and our own script averages over energy, so counts and shares are approximate.", "A shell's centre is the mean energy of the middle 80% of its filled states, over all its element's atoms, and its marks are the means around their 10% and 90% points. Its count includes its share of the bonds, so a formally empty shell has one too.", "Energies are from the valence-band top, and states are counted down to −17 eV. A shell may have gaps between its marks, so its centre is a mean and needn't be a level. Weight in a distant band can pull a mark far out, and the centre too.", "The shares of the highest filled and the lowest empty state are means over any states that are degenerate with them. Those within 0.3 eV can differ, since a flatter band nearby can outweigh that state.", "The rest of the states lies in shells that aren't named, such as most elements' outer s, or in no orbital, as between the atoms. Most metals' empty p shells aren't projected on, so their neighbours' counts and shares take in part of that weight.", "The empty d shell of Sr is projected on for the shares, and not for the counts.", "The d shell of Sr is wide enough to take in part of the neighbours' states, so its weight in the filled states can be too high.", "These states are calculated without spin–orbit coupling, which would split Br 4p and Hf 5d.", "The remaining notes are on the crystal's structure and ground state.", "The gap of a halide in r²SCAN+rVV10 is typically 25 to 35% too narrow, by our tests.", "With spin–orbit coupling a gap in r²SCAN+rVV10 is usually too narrow, so it needn't be nearer the real one than the gap without."], "values": {"filled_shells": {"Hf 5d": {"electrons_per_atom": 2.5, "centre_eV": null, "lower_mark_eV": null, "upper_mark_eV": -1.6}, "Br 4p": {"electrons_per_atom": 5.5, "centre_eV": -1.44, "lower_mark_eV": -2.8, "upper_mark_eV": -0.2}}, "shares_within_0.3_eV_of_the_valence_band_top_percent": {"Br 4p": 98, "Sr 4d": 1, "the rest": 1}, "shares_within_0.3_eV_of_the_conduction_band_bottom_percent": {"Hf 5d": 73, "Br 4p": 14, "Sr 4d": 6, "the rest": 6}, "shares_of_the_highest_filled_state_percent": {"Br 4p": 99, "the rest": 1}, "shares_of_the_lowest_empty_state_percent": {"Hf 5d": 71, "Br 4p": 11, "Sr 4d": 7, "the rest": 10}}, "structure": {"cell": {"a": 7.134, "b": 11.394, "c": 6.875, "beta": 106.19}, "sites": [["Sr", "2a", 0, 0, 0], ["Hf", "2d", 0, 0.5, 0.5], ["Br", "4i", 0.2482, 0, 0.7086], ["Br", "8j", 0.1999, 0.3357, 0.7345]], "relaxed_in": "r²SCAN+rVV10", "starting_structure": "a calculated one from the Alexandria database"}, "ground_state": {"method": "r²SCAN+rVV10", "program": "our DFT code", "energy_above_hull_meV_per_atom": 37, "magnetic_order": "none"}, "notes_on_the_results": {"notes": ["Part of Hf 5d lies far down, among the s bands, which pull its lower mark down to −11.7 eV, and can pull its centre too, which comes out at −3.08 eV, so neither is given as a value."]}, "run_times": {"this_property": ["Our DFT code, r²SCAN+rVV10 single point with density of states, 2 runs (8 atoms, 100 k-points, 900-point k-mesh for the density of states): 29 to 44 s each on 16 vCPUs (Intel Xeon).", "Of these, the runs added for the analysis of the shells (methods run: r²SCAN+rVV10) used 12 vCPU-minutes.", "Of these, the runs added for the analysis of the band edges (methods run: r²SCAN+rVV10) used 7.7 vCPU-minutes.", "A calculation may also rest on runs that weren't added for it."]}}